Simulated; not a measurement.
{"formula": "LiZn2GaSe4", "space_group": "I-42m", "property": "band gap", "method": {"name": "HSE06, without phonons or spin–orbit coupling, but for the values that name the coupling", "program": "dft", "known_error": "In our tests on 150 semiconductors to which it gave 1 to 4 eV, HSE06 missed the measured gap by 0.3 eV on average, and was up to about 1 eV too narrow in ionic ones."}, "notes": ["The change that spin–orbit coupling makes to the gap is from HSE06 made self-consistent with it.", "In our tests on 16 gaps under 4 eV, HSE06 with the coupling was 0.2 eV narrower than measured on average, and it can be 1 eV narrower in an ionic crystal."], "structure": {"cell": {"a": 5.735, "c": 11.144}, "sites": [["Li", "2a", 0, 0, 0], ["Zn", "4d", 0, 0.5, 0.25], ["Ga", "2b", 0, 0, 0.5], ["Se", "8i", 0.243, 0.243, 0.3749]], "relaxed_in": "r²SCAN", "starting_structure": "a calculated one, made by putting other elements into a structure from the Materials Project or the Crystallography Open Database and relaxing it with the learned potential PET-OMat"}, "values": {"band_gap_eV": 2.75, "gap_type": "direct", "valence_top_at": "Γ", "conduction_bottom_at": "Γ", "least_direct_gap_eV": 2.75, "band_gap_with_spin_orbit_eV": 2.62, "least_direct_gap_with_spin_orbit_eV": 2.62}, "ground_state": {"method": "r²SCAN", "program": "dft", "energy_above_hull_meV_per_atom": 2, "band_gap_eV": 2.23, "magnetic_order": "none"}, "run_times": {"this_property": ["HSE06 single point with band energies (8 atoms, 75 k-points, bands at 1 k-point): 10 s on 16 vCPUs (AMD EPYC).", "r²SCAN+SOC single point with band energies (8 atoms, 32 k-points, with a search for the band edges over many further k-points): 15 s on 16 vCPUs (AMD EPYC).", "HSE06+SOC single point (8 atoms, 75 k-points): 2.6 min on 16 vCPUs (Intel Xeon).", "Together these used 48 vCPU-minutes."]}}